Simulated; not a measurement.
{"formula": "OsPS", "space_group": "P2_1/c", "property": "electric field gradients and quadrupole couplings", "method": {"name": "r²SCAN", "program": "dft", "known_error": "These runs use's own PAW data, which differ from the ground state's."}, "notes": ["The gradients are for atoms at rest. Vzz is the tensor's principal value of largest size. A coupling is the size of eQVzz/h, for the isotope's tabulated quadrupole moment Q (Stone, IAEA, INDC(NDS)-0833, 2021).", "Spin–orbit coupling is left out, which can move the gradients at and beside Os. In our tests it moved some heavy elements' by next to nothing, and Bi's in Bi₂Se₃ by over half.", "We haven't compared a gradient at Os with measurement, so the known error doesn't cover it."], "caution": "The crystal's structure or ground state is in some doubt; see the notes after the results.", "structure": {"cell": {"a": 5.775, "b": 5.779, "c": 5.84, "beta": 110.77}, "sites": [["Os", "4e", 0.2267, 0.0027, 0.2078], ["P", "4e", 0.3496, 0.1229, 0.626], ["S", "4e", 0.1632, 0.6225, 0.309]], "relaxed_in": "r²SCAN", "starting_structure": "a calculated one from the Materials Project"}, "values": {"sites": {"Os": {"Vzz_1e21_V_per_m2": -19.5, "asymmetry": 0.11, "Vzz_axis": "along its bonds to P and S", "isotope": "189Os", "quadrupole_coupling_size_MHz": 405, "highest_NQR_line_MHz": 203}, "P": {"Vzz_1e21_V_per_m2": 11.7, "asymmetry": 0.09}, "S": {"Vzz_1e21_V_per_m2": -4.87, "asymmetry": 0.56, "isotope": "33S", "quadrupole_coupling_size_MHz": 8.17, "highest_NQR_line_MHz": 4.29}}}, "ground_state": {"method": "r²SCAN", "program": "dft", "energy_above_hull_meV_per_atom": 74, "magnetic_order": "none"}, "notes_on_the_results": {"notes": ["Among the atoms of Os, Vzz lies along 2 different directions.", "By Löwdin's projections in the DFT code, Os's d orbitals hold 7.09 electrons, and dxy + dx²−y² − (dxz + dyz)/2 − dz² is −0.29, with z along the axis of Vzz. These counts move charge from anions to cations, so they compare only between sites with like neighbours, and to about 0.03 electron. A positive imbalance makes Vzz more positive, but uneven p orbitals, which aren't counted, often outweigh it.", "The remaining notes are on the crystal's structure and ground state.", "The crystal lies 74 meV per atom above another structure of this formula, one from our own calculations in space group P2_1/c too but with its atoms arranged differently.", "At its size, the gap in r²SCAN is typically 20 to 40% too narrow, by our tests, and can be under half the real one."]}, "run_times": {"this_property": ["r²SCAN single point with electric field gradients (12 atoms, 240 k-points): 40 s on 4 vCPUs (Intel Xeon).", "r²SCAN single point (12 atoms, 240 k-points): 24 s on 4 vCPUs (AMD EPYC).", "Together these used 4.3 vCPU-minutes."]}}